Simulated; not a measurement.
{"formula": "Na2Sn(CO3)(SO4)", "space_group": "P2_1/m", "property": "relaxed structure and formation energy", "method": {"name": "r²SCAN", "program": "dft", "known_error": "On oxides and halides in our tests, it missed measured formation enthalpies by 0.07 eV per atom and volumes by 1% on average. Its competing phases and elements may have used any of our builds. Put on one zero, their energies agreed within 0.13 meV per atom in nine of ten, but about one magnetic run in fifty ended in another state."}, "notes": ["The values with spin–orbit coupling rest on a further run, with no atom moved. All the others leave it out.", "The hull is built from a list of measured and predicted phases of these elements, in the same method. Most of those were relaxed by a learned potential and then loosely by DFT, which in a few left the potential's cell as it was.", "A label such as O1 counts that element's sites, in the structure's order.", "Our list of phases has no other structure of this formula, so none was compared.", "The relaxed crystal is itself among the listed phases, one from the Materials Project.", "The gap in r²SCAN is typically 20 to 30% too narrow, by our tests."], "structure": {"cell": {"a": 5.422, "b": 6.932, "c": 9.416, "beta": 91.43}, "sites": [["Na", "4f", 0.2694, 0.0077, 0.1975], ["Sn", "2e", 0.2033, 0.25, 0.6137], ["C", "2e", 0.224, 0.25, 0.899], ["S", "2e", 0.7653, 0.25, 0.3764], ["O", "2e", 0.0196, 0.25, 0.8205], ["O", "2e", 0.222, 0.25, 0.0311], ["O", "2e", 0.4272, 0.25, 0.8265], ["O", "2e", 0.5128, 0.25, 0.3173], ["O", "2e", 0.7641, 0.25, 0.5352], ["O", "4f", 0.0972, 0.5776, 0.6727]], "relaxed_in": "r²SCAN", "before_relaxation": {"source": "a calculated one from the Materials Project", "space_group": "P2_1/m", "cell": {"a": 5.477, "b": 7.107, "c": 9.379, "beta": 92.67}, "sites": [["Na", "4f", 0.235, 0.0041, 0.21], ["Sn", "2e", 0.2334, 0.25, 0.626], ["C", "2e", 0.2632, 0.25, 0.9173], ["S", "2e", 0.7319, 0.25, 0.3935], ["O", "2e", 0.0543, 0.25, 0.8385], ["O", "2e", 0.2661, 0.25, 0.0519], ["O", "2e", 0.4634, 0.25, 0.8437], ["O", "2e", 0.4703, 0.25, 0.3466], ["O", "2e", 0.7548, 0.25, 0.5548], ["O", "4f", 0.1406, 0.5812, 0.6631]]}}, "values": {"formation_energy_eV_per_atom": -1.698, "energy_above_hull_meV_per_atom": 88, "cohesive_energy_eV_per_atom": 4.69, "band_gap_eV": 4.26, "gap_is_direct": true, "least_direct_gap_eV": 4.26, "density_g_per_cm3": 3.01, "volume_Å3_per_atom": 14.74, "magnetic_order": "none", "formation_energy_with_spin_orbit_eV_per_atom": -1.696, "band_gap_with_spin_orbit_eV": 4.22, "least_direct_gap_with_spin_orbit_eV": 4.22, "dimensions_of_bonding": 3, "is_polar": false, "nearest_neighbours_Å": {"C–O": 1.24, "S–O": 1.46, "Sn–O": 2.21, "Na–O": 2.31}, "neighbours": {"Na": "6 O (5 at 2.31 to 2.44 and 1 at 3.10 Å) [2 more O at 3.65 to 3.72 Å]", "Sn": "5 O at 2.21 to 2.48 Å", "C": "3 O (1 at 1.24, 1 at 1.31 and 1 at 1.32 Å)", "S": "4 O (1 at 1.46, 2 at 1.49 and 1 at 1.50 Å)", "O1 and O3": "1 C at 1.31 to 1.32 Å, 1 Sn at 2.21 to 2.32 Å and 2 Na at 2.38 to 2.44 Å", "O2": "1 C at 1.24 Å and 2 Na at 2.31 Å", "O4": "1 S at 1.46 Å and 2 Na at 2.40 Å", "O5": "1 S at 1.50 Å, 1 Sn at 2.48 Å (S–O–Sn 106°) and 2 Na at 3.10 Å", "O6": "1 S at 1.49 Å, 1 Na at 2.41 Å and 1 Sn at 2.41 Å"}, "shortest_distances_of_other_pairs_Å": {"Sn–C": 2.69, "Na–C": 3.28, "Na–Na": 3.36, "Na–Sn": 3.63}, "lowest_mixture_of_other_formulas": [{"formula": "Na2SO4", "space_group": "Fddd", "share_of_atoms": 0.583, "formation_energy_eV_per_atom": -1.969, "structure_is_from": "the Materials Project"}, {"formula": "SnO2", "space_group": "P4_2/mnm", "share_of_atoms": 0.25, "formation_energy_eV_per_atom": -1.869, "structure_is_from": "the Materials Project"}, {"formula": "CO2", "space_group": "Pa-3", "share_of_atoms": 0.125, "formation_energy_eV_per_atom": -1.365, "structure_is_from": "the Materials Project"}, {"formula": "C", "share_of_atoms": 0.042}], "energy_above_that_mixture_meV_per_atom": 88}, "notes_on_the_results": {"notes": ["DFT reaches this structure both by itself and after a learned potential has taken the relaxation's first steps. No distortion of lower symmetry was looked for, except any that an order of spins or orbitals brings, so the crystal may be unstable against one.", "Through its 6 O, Na shares faces with 1 Na and 1 Sn, an edge with 1 Na, and corners with 1 Sn, 3 C and 3 S. Through its 5 O, Sn shares faces with 2 Na, an edge with 1 C, and corners with 2 Na and 3 S. Through its 3 O, C shares an edge with 1 Sn, and corners with 6 Na. Through its 4 O, S shares corners with 6 Na and 3 Sn.", "The formation energy is relative to bcc Na, grey Sn, graphite, orthorhombic S₈ and O₂ molecules.", "No moments survive from a start with parallel spins.", "The band gap is direct, at a point near k = (0.5, 0.47, −0.06). Here k is in the reciprocal axes of the conventional cell."]}, "run_times": {"relaxation_and_ground_state": ["The learned potential PET-MAD, first guess at the structure, which DFT may not use (24 atoms): 18 s on 4 vCPUs (AMD EPYC).", "r²SCAN single point, 3 runs (24 atoms): from 6 s (30 k-points, spin-polarised) to 8 s (36 k-points, spin-polarised) on 16 vCPUs, summing to 20 s.", "r²SCAN single point (24 atoms, 24 k-points): 7 s on 4 vCPUs (AMD EPYC).", "r²SCAN relaxation, 2 runs (24 atoms): 9 s (36 k-points, 6 steps) and 15 s (24 k-points, 8 steps) on 16 vCPUs.", "r²SCAN single point with band energies, 3 runs (24 atoms, 36 k-points): from 5 s (bands at 24 k-points) to 16 s (bands at 78 k-points) on 16 vCPUs, summing to 27 s.", "r²SCAN single point with band energies (24 atoms, 36 k-points, bands at 8 k-points): 9 s on 4 vCPUs (AMD EPYC).", "r²SCAN+SOC single point with band energies (24 atoms, 24 k-points, bands at 14 k-points): 21 s on 16 vCPUs (Intel Xeon).", "Together these used 27 vCPU-minutes."]}}